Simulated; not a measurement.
{"formula": "Hf2Co2In", "space_group": "Immm", "property": "magnetic moments under pressure", "method": {"name": "r²SCAN, from cells of slightly less and more volume with the shape and atoms relaxed, at 0 K", "program": "dft", "known_error": "In our tests of r²SCAN on three strongly magnetic metals, the net moment's fall with pressure was within 12% of the measured one in two of them, but three times too small in YFe₂, and in 29 crystals whose d ln m/d ln V was 1 or more, another meta-GGA found no magnetic order in half, and typically differed by a factor of two in the rest."}, "notes": ["The values leave out spin–orbit coupling.", "The remaining notes are on the crystal's structure and ground state.", "r²SCAN puts the magnetic metals Cr, Fe and Co too low in energy beside many of their compounds, so one that has been made can seem unstable, most of all where that element is among its competing phases.", "r²SCAN can give a metal moments that are too large, or that the real one lacks, and can choose the wrong order."], "caution": "The crystal's structure or ground state is in some doubt; see the notes after the results.", "structure": {"cell": {"a": 4.226, "b": 5.327, "c": 7.504}, "sites": [["Hf", "4i", 0, 0, 0.2923], ["Co", "4g", 0, 0.295, 0], ["In", "2b", 0, 0.5, 0.5]], "relaxed_in": "r²SCAN", "starting_structure": "a guess, made by putting other elements into a known structure and scaling its cell"}, "values": {"log_moment_slope_with_log_volume": 3.07, "hydrostatic_bulk_modulus_GPa": 140}, "ground_state": {"method": "r²SCAN", "program": "dft", "energy_above_hull_meV_per_atom": 133, "magnetic_order": "ferromagnetic", "kind_of_order_is_decided_in_this_method": false}, "notes_on_the_results": {"notes": ["With 2% less and more volume (steps of 0.02 in ln V), and the shape and atoms relaxed, in the same magnetic order, the pressure changes by +2.92 and −2.69 GPa, which is a bulk modulus of 140 GPa. Each 1% of volume changes a by 0.29%, b by 0.33% and c by 0.38%.", "The integral of the spin density's size, which is 0.63 μB per atom, changes by −6.28% when squeezed and by +5.99% when stretched, so d ln m/d ln V is 3.07. The net moment changes by −0.018 and +0.013 μB per formula unit.", "The remaining notes are on the crystal's structure and ground state.", "Another structure of this formula, one built by analogy with a form of Hf₂Ni₂In, in space group P4/mbm, lies 96 meV per atom below the crystal.", "The magnetic order is undecided, since the lowest states are too close to rank with confidence."]}, "run_times": {"this_property": ["r²SCAN relaxation in a fixed cell, 8 runs (5 atoms, 1,152 k-points, spin-polarised): from 8 s (1 step) to 44 s (4 steps) on 16 vCPUs, summing to 3.2 min."]}}